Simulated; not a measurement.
{"formula": "Gd3Pt2In3", "space_group": "P-62m", "property": "electric field gradients and quadrupole couplings", "method": {"name": "r²SCAN", "program": "dft", "known_error": "These runs use the DFT code's usual PAW data, as the ground state did."}, "notes": ["The gradients are for atoms at rest. Vzz is the tensor's principal value of largest size. A coupling is the size of eQVzz/h, for the isotope's tabulated quadrupole moment Q (Stone, IAEA, INDC(NDS)-0833, 2021).", "Spin–orbit coupling is left out, which can move the gradients at and beside Gd, Pt and In. In our tests it moved some heavy elements' by next to nothing, and Bi's in Bi₂Se₃ by over half.", "The gradient at Gd is less sure than the known error says: in our tests on three metals, Gd's was 0.4 to 1.6 times the measured one.", "We haven't compared a gradient at Pt with measurement, so the known error doesn't cover it.", "The remaining notes are on the crystal's structure and ground state.", "r²SCAN can choose the wrong magnetic order in a metal."], "caution": "Some of these results are doubtful; see the notes after them.", "structure": {"cell": {"a": 7.709, "c": 3.704}, "sites": [["Gd", "3f", 0.4207, 0, 0], ["Pt", "2d", "1/3", "2/3", 0.5], ["In", "3g", 0.7693, 0, 0.5]], "relaxed_in": "r²SCAN", "starting_structure": "a calculated one from the Open Quantum Materials Database"}, "values": {"sites": {"Gd": {"Vzz_1e21_V_per_m2": 11.8, "asymmetry": 0.14, "isotope": "155Gd", "quadrupole_coupling_size_MHz": 362, "highest_NQR_line_MHz": 181}, "Pt": {"Vzz_1e21_V_per_m2": 31.1, "asymmetry": 0.01, "Vzz_axis": "along c"}, "In": {"Vzz_1e21_V_per_m2": -10.0, "asymmetry": 0.48, "isotope": "115In", "quadrupole_coupling_size_MHz": 187, "highest_NQR_line_MHz": 30.6}}}, "ground_state": {"method": "r²SCAN", "program": "dft", "energy_above_hull_meV_per_atom": 26, "magnetic_order": "antiferromagnetic"}, "notes_on_the_results": {"notes": ["By Löwdin's projections in the DFT code, Pt's d orbitals hold 9.01 electrons, and dxy + dx²−y² − (dxz + dyz)/2 − dz² is 0.00, with z along the axis of Vzz. These counts move charge from anions to cations, so they compare only between sites with like neighbours, and to about 0.03 electron. A positive imbalance makes Vzz more positive, but uneven p orbitals, which aren't counted, often outweigh it.", "The gradient at Pt is what is left of large parts that cancel.", "At Gd and In, a coarser mesh of k-points may change the gradient by up to a quarter, or by 0.04 × 10²¹ V/m² where it is small.", "The gradients are those of the magnetic state, whose order, uneven filling of the orbitals or slight distortion can give a site a gradient or an asymmetry that the structure's symmetry forbids. Where it makes a site's atoms differ, the largest is given. Vzz runs from −10.0 to −9.5 at In. An NQR line leaves out the hyperfine field of that order, which would split it.", "The remaining notes are on the crystal's structure and ground state.", "A non-collinear magnetic order, of which none was calculated, is likely to be lower."]}, "run_times": {"this_property": ["r²SCAN single point with electric field gradients (16 atoms, 576 k-points, spin-polarised): 3.2 min on 16 vCPUs (Intel Xeon).", "r²SCAN single point with electric field gradients on a coarser k-mesh as a check, 3 runs (16 atoms, 245 k-points, spin-polarised): 3.3 to 3.5 min each on 16 vCPUs (Intel Xeon), summing to 10 min.", "r²SCAN search for the lowest filling of the orbitals with electric field gradients on a coarser k-mesh as a check (16 atoms, 245 k-points, spin-polarised): 3.2 min on 16 vCPUs (Intel Xeon).", "r²SCAN single point (16 atoms, 512 k-points, spin-polarised): 86 s on 16 vCPUs (AMD EPYC).", "Together these used 4.8 vCPU-hours."]}}